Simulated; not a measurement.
{"formula": "CaCo2Ga", "space_group": "R-3m", "property": "altermagnetism and spin splitting", "method": {"name": "r²SCAN", "program": "dft", "known_error": "Its classing of a given order agreed with a second analysis for all 137 antiferromagnets in our tests, so it is as sure as the calculated order and structure."}, "notes": ["The remaining notes are on the crystal's structure and ground state.", "r²SCAN puts the magnetic metals Cr, Fe and Co too low in energy beside many of their compounds, so one that has been made can seem unstable, most of all where that element is among its competing phases.", "r²SCAN can give a metal moments that are too large, or that the real one lacks, and can choose the wrong order."], "caution": "The crystal's structure or ground state is in some doubt; see the notes after the results.", "structure": {"cell": {"a": 4.132, "c": 15.286}, "sites": [["Ca", "3a", 0, 0, 0], ["Co", "6c", 0, 0, 0.1794], ["Ga", "3b", 0, 0, 0.5]], "relaxed_in": "r²SCAN", "starting_structure": "a calculated one from the Alexandria database"}, "values": {"is_altermagnet": false, "largest_spin_moment_within_a_sphere_μB": 1.65}, "ground_state": {"method": "r²SCAN", "program": "dft", "energy_above_hull_meV_per_atom": 101, "magnetic_order": "antiferromagnetic", "kind_of_order_is_decided_in_this_method": false}, "notes_on_the_results": {"notes": ["In the calculated order, spins are parallel out to 4.79 Å, and opposed in all of the Co–Co pairs at 5.28 Å and in all at 5.49 Å. The real crystal's pattern can be another.", "It isn't an altermagnet, since a translation takes one spin's atoms to the other's, which makes the two spins' bands the same at every k-point. None of the orders that were searched is one.", "The remaining notes are on the crystal's structure and ground state.", "The magnetic order is undecided, since the lowest states are too close to rank with confidence."]}}